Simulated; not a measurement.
{"formula": "Ti2VRh", "space_group": "P4/mmm", "property": "magnetic ordering temperature, exchange couplings and magnons", "method": {"name": "r²SCAN linear response, with a classical Monte Carlo", "program": "The DFT code and UppASD 6.0.2"}, "notes": ["The spins are turned slightly, with all the electrons free to relax, and the energy is mapped on E = −Σ J e·e over pairs of unit vectors, so a positive J favours parallel spins.", "The Curie–Weiss temperature is much rougher than an ordering temperature, and can have the wrong sign where couplings compete.", "A coupling's neighbours are the number of such pairs that an atom of its first site has, on average.", "The remaining notes are on the crystal's structure and ground state.", "r²SCAN can give a metal moments that are too large, or that the real one lacks, and can choose the wrong order."], "caution": "Some of these results are doubtful; see the notes after them.", "structure": {"cell": {"a": 3.076, "c": 6.338}, "sites": [["Ti", "2g", 0, 0, 0.2531], ["V", "1c", 0.5, 0.5, 0], ["Rh", "1d", 0.5, 0.5, 0.5]], "relaxed_in": "r²SCAN", "starting_structure": "a calculated one from the Alexandria database"}, "values": {"neel_temperature_K": 203, "mean_field_temperature_K": 401, "curie_weiss_temperature_K": -569, "model_keeps_the_order": true, "magnon_bandwidth_meV": 391, "fastest_magnon_speed_km_per_s": 73, "slowest_magnon_speed_km_per_s": 48, "mean_spins_with_what_they_induce_μB": {"V": 1.16}, "chief_couplings": [{"pair": "V–V", "distance_Å": 3.08, "neighbours": 4, "spins": "opposed", "J_meV": -26.6}, {"pair": "V–V", "distance_Å": 4.35, "neighbours": 4, "spins": "parallel", "J_meV": 8.7}, {"pair": "V–V", "distance_Å": 6.15, "neighbours": 4, "spins": "parallel", "J_meV": -18.5}, {"pair": "V–V", "distance_Å": 6.88, "neighbours": 8, "spins": "opposed", "J_meV": -2.5}, {"pair": "V–V", "distance_Å": 7.69, "neighbours": 8, "spins": "parallel", "J_meV": 1.0}, {"pair": "V–V", "distance_Å": 8.7, "neighbours": 4, "spins": "parallel", "J_meV": -2.2}, {"pair": "V–V", "distance_Å": 8.83, "neighbours": 8, "spins": "parallel", "J_meV": 1.2}]}, "ground_state": {"method": "r²SCAN", "program": "dft", "energy_above_hull_meV_per_atom": 6, "magnetic_order": "antiferromagnetic"}, "notes_on_the_results": {"notes": ["In this calculation it is a metal.", "All of one atom's couplings add up to: V +104 meV. In such a sum each counts as positive where it favours this order. The model fades them out between 12 and 24 Å, and each sum is of the faded ones, though the chief couplings are given whole. In the model, parallel spins lie 125 meV per spin above this order, with the structure held.", "In the model this order is stable against every small turn, so no spiral, canting or other order lies lower.", "Moments this small change their size as they turn, which the model leaves out, so the temperatures may be wrong by a factor of two or more. Couplings that oppose this order cancel 51% of those that favour it. The Monte Carlo's figure is sensitive to errors in that share.", "The magnons are from linear spin-wave theory without anisotropy. The higher magnons would be broadened by the electrons' spin flips. The model holds these small moments at a fixed size, so its magnons may be far off.", "The response is on a k-mesh of 864 points, with a smearing of 0.1 eV.", "A metal's distant couplings converge slowly. In our test on 142 metals of up to 16 atoms, by the force theorem, a k-mesh 1.5 times as fine, with the couplings faded out by 36 Å, changed the mean-field temperature by a median 1%. It changed those stiffnesses and magnon speeds that we would give as values by a median 3%, and one in ten by over 14%, and it reversed the order's stability against small turns in 9 of the metals."]}, "run_times": {"this_property": ["r²SCAN single point (8 atoms, 108 k-points, spin-polarised, light settings): 9 s on 4 vCPUs (AMD EPYC).", "r²SCAN single point with exchange couplings (8 atoms, 864 k-points, spin-polarised): 4.0 min on 8 vCPUs (Intel Xeon).", "UppASD, classical Heisenberg Monte Carlo temperature scan with the model's ground state and spin waves (2 spins and 950 couplings per cell, supercells of some thousands of spins): 7.2 min on 2 vCPUs (AMD EPYC).", "Together these used 47 vCPU-minutes."]}}